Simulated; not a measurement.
{"formula": "LaRuAl5", "space_group": "P4/mmm", "property": "Mössbauer parameters", "of": {"nucleus": "99Ru"}, "method": {"name": "r²SCAN", "program": "dft", "known_error": "In our tests its isomer shifts missed 11 measured ones by 0.06 mm/s on average, of a range of 1.9."}, "notes": ["The parameters are for atoms at rest. Velocities are for the γ ray of 89.4 keV. The coupling is eQVzz, for the excited level's tabulated quadrupole moment Q of +231 mb (Stone, IAEA, INDC(NDS)-0833, 2021).", "The isomer shift is against Ru metal, from the density at the nucleus by a straight line that is fitted to the measured shifts of 11 sites. Four of those are complex ions, which we calculated in salts of our own choice. We haven't compared this nucleus's calculated couplings with measured ones."], "structure": {"cell": {"a": 4.368, "c": 7.149}, "sites": [["La", "1a", 0, 0, 0], ["Ru", "1b", 0, 0, 0.5], ["Al", "1c", 0.5, 0.5, 0], ["Al", "4i", 0, 0.5, 0.316]], "relaxed_in": "r²SCAN", "starting_structure": "a calculated one from the Open Quantum Materials Database"}, "values": {"sites": {"Ru": {"isomer_shift_mm_per_s": -0.18, "quadrupole_coupling_mm_per_s": -0.16, "Vzz_1e21_V_per_m2": -2.09, "asymmetry": 0, "Vzz_axis": "along c"}}}, "ground_state": {"method": "r²SCAN", "program": "dft", "energy_above_hull_meV_per_atom": 133, "magnetic_order": "none"}, "notes_on_the_results": {"notes": ["By Löwdin's projections, Ru's d orbitals hold 7.70 electrons, and dxy + dx²−y² − (dxz + dyz)/2 − dz² is +0.01, with z along the axis of Vzz. These counts move charge from anions to cations, so they compare only between sites with like neighbours, and to about 0.03 electron. A positive imbalance makes Vzz more positive, but uneven p orbitals, which aren't counted, often outweigh it."]}, "run_times": {"this_property": ["r²SCAN single point with electric field gradients (7 atoms, 2,704 k-points): 11 s on 16 vCPUs (AMD EPYC).", "r²SCAN single point with electric field gradients (7 atoms, 1,440 k-points): 28 s on 4 vCPUs (Intel Xeon).", "r²SCAN single point (7 atoms, 640 k-points): 12 s on 4 vCPUs (Intel Xeon).", "Together these used 5.6 vCPU-minutes."]}}